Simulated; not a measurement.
{"series": "A free film of a compound in the phase monoclinic (P2₁/c) with (111) faces, 5 layers of cations thick, at its crystal's own lattice, with 3 × (NH3 taken up) on each face of the cell", "what_changes": "the compound", "about": "These values are gathered from the members' own records, and the series may have further members that aren't given here. A pair of members is compared in the methods that have both. The methods disagree on it if two put it in opposite orders, each by more than any stated margin, and it's otherwise too close to tell if one is within that margin. Signs are counted likewise. A percentage is null where the mean size is within the margin. Agreement between methods doesn't show that they're right.", "quantities": [{"quantity": "the mean surface energy of its two faces, against free NH3 at 0 K, in J/m²", "methods_and_checks": ["Single points, in VASP unless another code is named, on r²SCAN+rVV10 structures that the learned potential PET-MAD searched, at 0 K with static nuclei. One-shot HSE06 is HSE06's energy and levels on r²SCAN+rVV10's orbitals, without self-consistency. r²SCAN+rVV10's adsorption energies of water, with no vibrations, against 10 heats measured on oxides' powders: 39% off on average (our mark is 25%), and 10 are too large in size; the changes between them are 59% off (mark 50%), and 26 of 33 go the right way. This missed our marks. r²SCAN+rVV10's adsorption energies of water and ammonia, with no vibrations, against 6 from thermal desorption off single faces of TiO2 and MgO: 24% off on average (our mark is 25%), and 5 are too large in size; the changes between them are 40% off (mark 50%), and 6 of 6 go the right way. This met our marks. r²SCAN+rVV10's surface energies with water, against 7 measured on powders: 62% off on average (our mark is 25%), and 0 are too large in size; the changes between them are 92% off (mark 50%), and 13 of 17 go the right way. This missed our marks. A search with twice the effort, from another seed, found a lower form, by over 0.02 J/m², in 3 of 34 films with an ending or moved ions that keep their phase. The largest gain was 0.09 J/m², or 8% of their mean surface energy. The records give the forms so found, but a film with no such start may have missed as much."], "members": [{"member": "HfO2", "r²SCAN+rVV10": 0.519, "r²SCAN": 0.454, "PBEsol": 0.344, "LDA": 0.201, "one-shot HSE06": 0.494}, {"member": "ZrO2", "r²SCAN+rVV10": 0.46, "r²SCAN": 0.402, "PBEsol": 0.315, "LDA": 0.185, "one-shot HSE06": 0.454}, {"member": "Hf0.5Zr0.5O2", "r²SCAN+rVV10": 0.488, "r²SCAN": 0.427, "PBEsol": 0.329, "LDA": 0.192, "one-shot HSE06": 0.474}], "agreement": {"margin": 0.02, "all methods": {"on_each_member's_sign": {"agree": 3, "disagree": 0}, "on_each_pair's_order": {"agree": 0, "disagree": 0, "too_close_to_tell": 3}}, "r²SCAN against r²SCAN+rVV10": {"on_each_member's_sign": {"agree": 3, "disagree": 0}, "on_each_pair's_order": {"agree": 3, "disagree": 0}, "mean_difference": -0.0613, "mean_absolute_difference_as_percent_of_the_mean_size": 12.5, "mean_absolute_difference_in_changes_between_members_as_percent_of_their_mean_size": 11.9}, "PBEsol against r²SCAN+rVV10": {"on_each_member's_sign": {"agree": 3, "disagree": 0}, "on_each_pair's_order": {"agree": 1, "disagree": 0, "too_close_to_tell": 2}, "mean_difference": -0.16, "mean_absolute_difference_as_percent_of_the_mean_size": 32.7, "mean_absolute_difference_in_changes_between_members_as_percent_of_their_mean_size": 50.8}, "LDA against r²SCAN+rVV10": {"on_each_member's_sign": {"agree": 3, "disagree": 0}, "on_each_pair's_order": {"agree": 0, "disagree": 0, "too_close_to_tell": 3}, "mean_difference": -0.296, "mean_absolute_difference_as_percent_of_the_mean_size": 60.6, "mean_absolute_difference_in_changes_between_members_as_percent_of_their_mean_size": 72.9}, "one-shot HSE06 against r²SCAN+rVV10": {"on_each_member's_sign": {"agree": 3, "disagree": 0}, "on_each_pair's_order": {"agree": 1, "disagree": 0, "too_close_to_tell": 2}, "mean_difference": -0.015, "mean_absolute_difference_as_percent_of_the_mean_size": 3.1, "mean_absolute_difference_in_changes_between_members_as_percent_of_their_mean_size": 32.2}}}, {"quantity": "the film's energy over the compound's usual crystal, against free NH3 at 0 K, in meV per cation", "methods_and_checks": ["Single points, in VASP unless another code is named, on r²SCAN+rVV10 structures that the learned potential PET-MAD searched, at 0 K with static nuclei. One-shot HSE06 is HSE06's energy and levels on r²SCAN+rVV10's orbitals, without self-consistency. r²SCAN+rVV10's adsorption energies of water, with no vibrations, against 10 heats measured on oxides' powders: 39% off on average (our mark is 25%), and 10 are too large in size; the changes between them are 59% off (mark 50%), and 26 of 33 go the right way. This missed our marks. r²SCAN+rVV10's adsorption energies of water and ammonia, with no vibrations, against 6 from thermal desorption off single faces of TiO2 and MgO: 24% off on average (our mark is 25%), and 5 are too large in size; the changes between them are 40% off (mark 50%), and 6 of 6 go the right way. This met our marks. r²SCAN+rVV10's surface energies with water, against 7 measured on powders: 62% off on average (our mark is 25%), and 0 are too large in size; the changes between them are 92% off (mark 50%), and 13 of 17 go the right way. This missed our marks. A search with twice the effort, from another seed, found a lower form, by over 0.02 J/m², in 3 of 34 films with an ending or moved ions that keep their phase. The largest gain was 0.09 J/m², or 8% of their mean surface energy. The records give the forms so found, but a film with no such start may have missed as much."], "members": [{"member": "HfO2", "r²SCAN+rVV10": 157.3, "r²SCAN": 137.6, "PBEsol": 104.4, "LDA": 60.9, "one-shot HSE06": 149.9}, {"member": "ZrO2", "r²SCAN+rVV10": 141.9, "r²SCAN": 124.0, "PBEsol": 97.1, "LDA": 57.0, "one-shot HSE06": 140.1}, {"member": "Hf0.5Zr0.5O2", "r²SCAN+rVV10": 149.3, "r²SCAN": 130.5, "PBEsol": 100.6, "LDA": 58.7, "one-shot HSE06": 144.8}], "agreement": {"margin": 3.0, "all methods": {"on_each_member's_sign": {"agree": 3, "disagree": 0}, "on_each_pair's_order": {"agree": 1, "disagree": 0, "too_close_to_tell": 2}}, "r²SCAN against r²SCAN+rVV10": {"on_each_member's_sign": {"agree": 3, "disagree": 0}, "on_each_pair's_order": {"agree": 3, "disagree": 0}, "mean_difference": -18.8, "mean_absolute_difference_as_percent_of_the_mean_size": 12.6, "mean_absolute_difference_in_changes_between_members_as_percent_of_their_mean_size": 11.7}, "PBEsol against r²SCAN+rVV10": {"on_each_member's_sign": {"agree": 3, "disagree": 0}, "on_each_pair's_order": {"agree": 3, "disagree": 0}, "mean_difference": -48.8, "mean_absolute_difference_as_percent_of_the_mean_size": 32.6, "mean_absolute_difference_in_changes_between_members_as_percent_of_their_mean_size": 52.6}, "LDA against r²SCAN+rVV10": {"on_each_member's_sign": {"agree": 3, "disagree": 0}, "on_each_pair's_order": {"agree": 1, "disagree": 0, "too_close_to_tell": 2}, "mean_difference": -90.6, "mean_absolute_difference_as_percent_of_the_mean_size": 60.6, "mean_absolute_difference_in_changes_between_members_as_percent_of_their_mean_size": 74.7}, "one-shot HSE06 against r²SCAN+rVV10": {"on_each_member's_sign": {"agree": 3, "disagree": 0}, "on_each_pair's_order": {"agree": 3, "disagree": 0}, "mean_difference": -4.57, "mean_absolute_difference_as_percent_of_the_mean_size": 3.1, "mean_absolute_difference_in_changes_between_members_as_percent_of_their_mean_size": 36.4}}}, {"quantity": "the film's gap, in eV", "methods_and_checks": ["Single points, in VASP unless another code is named, on r²SCAN+rVV10 structures that the learned potential PET-MAD searched, at 0 K with static nuclei. One-shot HSE06 is HSE06's energy and levels on r²SCAN+rVV10's orbitals, without self-consistency. The crystals' ionisation energies in HSE06, one-shot or self-consistent, against 9 from photoemission on oxides and GaN: 7% off on average (our mark is 10%), and 3 are too large in size; the changes between them are 71% off (mark 50%), and 24 of 27 go the right way. This missed our marks. A search with twice the effort, from another seed, found a lower form, by over 0.02 J/m², in 3 of 34 films with an ending or moved ions that keep their phase. The largest gain was 0.09 J/m², or 8% of their mean surface energy. The records give the forms so found, but a film with no such start may have missed as much. With hydrogen on the faces, the levels depend on which of several nearly tied arrangements is lowest. In 33 of our first 94 watered films with several forms, those within 0.1 eV of each other differed by over 0.5 eV in the vacuum's step, and by up to 1.9 eV, or 30% of an ionisation energy. One-shot gaps are wider than self-consistent ones by 10% in TiO2, 32% in CeO2, and within 5% of them in our other compounds that had both."], "members": [{"member": "HfO2", "r²SCAN+rVV10": 3.81, "one-shot HSE06": 4.5}, {"member": "ZrO2", "r²SCAN+rVV10": 3.89, "one-shot HSE06": 4.57}, {"member": "Hf0.5Zr0.5O2", "r²SCAN+rVV10": 3.85, "one-shot HSE06": 4.54}], "agreement": {"margin": 0.05, "one-shot HSE06 against r²SCAN+rVV10": {"on_each_member's_sign": {"agree": 3, "disagree": 0}, "on_each_pair's_order": {"agree": 1, "disagree": 0, "too_close_to_tell": 2}, "mean_difference": 0.687, "mean_absolute_difference_as_percent_of_the_mean_size": 17.8, "mean_absolute_difference_in_changes_between_members_as_percent_of_their_mean_size": 12.5}}}, {"quantity": "the crystal's ionisation energy through the film's faces, as their mean, in eV", "methods_and_checks": ["Single points, in VASP unless another code is named, on r²SCAN+rVV10 structures that the learned potential PET-MAD searched, at 0 K with static nuclei. One-shot HSE06 is HSE06's energy and levels on r²SCAN+rVV10's orbitals, without self-consistency. The crystals' ionisation energies in HSE06, one-shot or self-consistent, against 9 from photoemission on oxides and GaN: 7% off on average (our mark is 10%), and 3 are too large in size; the changes between them are 71% off (mark 50%), and 24 of 27 go the right way. This missed our marks. A search with twice the effort, from another seed, found a lower form, by over 0.02 J/m², in 3 of 34 films with an ending or moved ions that keep their phase. The largest gain was 0.09 J/m², or 8% of their mean surface energy. The records give the forms so found, but a film with no such start may have missed as much. With hydrogen on the faces, the levels depend on which of several nearly tied arrangements is lowest. In 33 of our first 94 watered films with several forms, those within 0.1 eV of each other differed by over 0.5 eV in the vacuum's step, and by up to 1.9 eV, or 30% of an ionisation energy. One-shot gaps are wider than self-consistent ones by 10% in TiO2, 32% in CeO2, and within 5% of them in our other compounds that had both."], "members": [{"member": "HfO2", "r²SCAN+rVV10": 4.48, "one-shot HSE06": 5.21}, {"member": "ZrO2", "r²SCAN+rVV10": 4.52, "one-shot HSE06": 5.25}, {"member": "Hf0.5Zr0.5O2", "r²SCAN+rVV10": 4.5, "one-shot HSE06": 5.23}], "agreement": {"margin": 0.05, "one-shot HSE06 against r²SCAN+rVV10": {"on_each_member's_sign": {"agree": 3, "disagree": 0}, "on_each_pair's_order": {"agree": 0, "disagree": 0, "too_close_to_tell": 3}, "mean_difference": 0.73, "mean_absolute_difference_as_percent_of_the_mean_size": 16.2, "mean_absolute_difference_in_changes_between_members_as_percent_of_their_mean_size": null}}}, {"quantity": "the energy of the change from the bare film, against free NH3 at 0 K, in eV for each (NH3 taken up)", "methods_and_checks": ["Single points, in VASP unless another code is named, on r²SCAN+rVV10 structures that the learned potential PET-MAD searched, at 0 K with static nuclei. One-shot HSE06 is HSE06's energy and levels on r²SCAN+rVV10's orbitals, without self-consistency. r²SCAN+rVV10's adsorption energies of water, with no vibrations, against 10 heats measured on oxides' powders: 39% off on average (our mark is 25%), and 10 are too large in size; the changes between them are 59% off (mark 50%), and 26 of 33 go the right way. This missed our marks. r²SCAN+rVV10's adsorption energies of water and ammonia, with no vibrations, against 6 from thermal desorption off single faces of TiO2 and MgO: 24% off on average (our mark is 25%), and 5 are too large in size; the changes between them are 40% off (mark 50%), and 6 of 6 go the right way. This met our marks. r²SCAN+rVV10's surface energies with water, against 7 measured on powders: 62% off on average (our mark is 25%), and 0 are too large in size; the changes between them are 92% off (mark 50%), and 13 of 17 go the right way. This missed our marks. A search with twice the effort, from another seed, found a lower form, by over 0.02 J/m², in 3 of 34 films with an ending or moved ions that keep their phase. The largest gain was 0.09 J/m², or 8% of their mean surface energy. The records give the forms so found, but a film with no such start may have missed as much."], "members": [{"member": "HfO2", "r²SCAN+rVV10": -1.225, "r²SCAN": -1.045, "PBEsol": -1.069, "LDA": -1.459, "one-shot HSE06": -0.866}, {"member": "ZrO2", "r²SCAN+rVV10": -1.135, "r²SCAN": -0.965, "PBEsol": -0.995, "LDA": -1.372, "one-shot HSE06": -0.81}, {"member": "Hf0.5Zr0.5O2", "r²SCAN+rVV10": -1.177, "r²SCAN": -1.002, "PBEsol": -1.03, "LDA": -1.413, "one-shot HSE06": -0.836}], "agreement": {"margin": 0.03, "all methods": {"on_each_member's_sign": {"agree": 3, "disagree": 0}, "on_each_pair's_order": {"agree": 1, "disagree": 0, "too_close_to_tell": 2}}, "r²SCAN against r²SCAN+rVV10": {"on_each_member's_sign": {"agree": 3, "disagree": 0}, "on_each_pair's_order": {"agree": 3, "disagree": 0}, "mean_difference": 0.175, "mean_absolute_difference_as_percent_of_the_mean_size": 14.8, "mean_absolute_difference_in_changes_between_members_as_percent_of_their_mean_size": 11.1}, "PBEsol against r²SCAN+rVV10": {"on_each_member's_sign": {"agree": 3, "disagree": 0}, "on_each_pair's_order": {"agree": 3, "disagree": 0}, "mean_difference": 0.148, "mean_absolute_difference_as_percent_of_the_mean_size": 12.5, "mean_absolute_difference_in_changes_between_members_as_percent_of_their_mean_size": 17.8}, "LDA against r²SCAN+rVV10": {"on_each_member's_sign": {"agree": 3, "disagree": 0}, "on_each_pair's_order": {"agree": 3, "disagree": 0}, "mean_difference": -0.236, "mean_absolute_difference_as_percent_of_the_mean_size": 20.0, "mean_absolute_difference_in_changes_between_members_as_percent_of_their_mean_size": 3.3}, "one-shot HSE06 against r²SCAN+rVV10": {"on_each_member's_sign": {"agree": 3, "disagree": 0}, "on_each_pair's_order": {"agree": 1, "disagree": 0, "too_close_to_tell": 2}, "mean_difference": 0.342, "mean_absolute_difference_as_percent_of_the_mean_size": 29.0, "mean_absolute_difference_in_changes_between_members_as_percent_of_their_mean_size": 37.8}}}, {"quantity": "the mean surface stress, in N/m", "methods_and_checks": ["Single points, in VASP unless another code is named, on r²SCAN+rVV10 structures that the learned potential PET-MAD searched, at 0 K with static nuclei. One-shot HSE06 is HSE06's energy and levels on r²SCAN+rVV10's orbitals, without self-consistency. It hasn't been checked against measurements. A search with twice the effort, from another seed, found a lower form, by over 0.02 J/m², in 3 of 34 films with an ending or moved ions that keep their phase. The largest gain was 0.09 J/m², or 8% of their mean surface energy. The records give the forms so found, but a film with no such start may have missed as much."], "members": [{"member": "HfO2", "r²SCAN+rVV10": 1.43}, {"member": "ZrO2", "r²SCAN+rVV10": 1.38}, {"member": "Hf0.5Zr0.5O2", "r²SCAN+rVV10": 1.39}]}]}